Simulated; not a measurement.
{"formula": "Zr2AgAu", "space_group": "P4mm", "property": "Bader charges", "method": {"name": "r²SCAN, with Bader's analysis of an all-electron density by linearised augmented plane waves (LAPW), on the structure that was relaxed by PAW", "program": "The DFT code, after a first analysis in the DFT code", "known_error": "LAPW is used since a first analysis by PAW showed a very flat density between the atoms. There a small change of the density can create, remove or multiply the electrons outside the atoms, and the DFT code warns that even a small error or strain can change an atom's charge by over 1 e. We give no figure for LAPW's own error, and these values are for one functional, one volume and one k-mesh, and for its default basis. A larger basis can still change or remove a faint maximum."}, "notes": ["Sites are numbered by element in the order of the structure's list, and are given only where an element's atoms differ by 0.05 e or more.", "A Bader charge is not an oxidation state: in a salt it's usually smaller, and in an alloy it also counts how the atoms share the space.", "Our own script averages the atoms' charges, and gives any maximum of the density on a bond between two like atoms of a non-metal or metalloid to those atoms.", "Electrons between the atoms, as in an electride, count as an atom's unless the density has a maximum there.", "The values leave out spin–orbit coupling."], "values": {"mean_charges_e": {"Zr": 1.01, "Ag": -0.67, "Au": -1.18}, "charges_of_unlike_sites_e": {"Zr1": 1.1, "Zr2": 0.91}, "mean_basin_volumes_Å3": {"Zr": 17.5, "Ag": 20.3, "Au": 23.5}, "electrons_outside_the_atoms_per_formula_unit": 0.17}, "structure": {"cell": {"a": 3.512, "c": 6.464}, "sites": [["Zr", "1a", 0, 0, 0], ["Zr", "1b", 0.5, 0.5, 0.2954], ["Ag", "1a", 0, 0, 0.5334], ["Au", "1b", 0.5, 0.5, 0.7727]], "relaxed_in": "r²SCAN", "starting_structure": "a calculated one from the Open Quantum Materials Database"}, "ground_state": {"method": "r²SCAN", "program": "dft", "energy_above_hull_meV_per_atom": 0, "magnetic_order": "none"}, "notes_on_the_results": {"notes": ["The density has maxima away from the nuclei, whose 0.17 electrons per formula unit belong to no atom.", "Those maxima are faint: on the way to a nearby nucleus the density falls by at most 0.17%. The charges of a formula unit's atoms add up to the electrons outside the atoms, and so depend on them too.", "No other run in this record confirms LAPW's figures."]}, "run_times": {"this_property": ["r²SCAN single point with Bader charges (4 atoms, 2,700 k-points): 34 s on 4 vCPUs (AMD EPYC).", "r²SCAN all-electron LAPW single point with Bader charges (4 atoms, 2,700 k-points): 3.1 min on 4 vCPUs (Intel Xeon).", "Together these used 15 vCPU-minutes."]}}